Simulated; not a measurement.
{"formula": "TlFe2Br6Cl2", "space_group": "P-3", "property": "relaxed structure and formation energy", "method": {"name": "r²SCAN+U+rVV10 (U = 2.5 eV on Fe)", "program": "our DFT code", "known_error": "On oxides and halides with a U in our tests, it missed measured formation enthalpies by 0.03 eV per atom and volumes by 2% on average. Its competing phases and elements may have used any of our builds. Put on one zero, their energies agreed within 0.13 meV per atom in nine of ten, but about one magnetic run in fifty ended in another state."}, "notes": ["A learned potential took the relaxation's first steps, and DFT finished it. No distortion of lower symmetry was looked for, except any that an order of spins or orbitals brings, so the crystal may be unstable against one.", "The values with spin–orbit coupling rest on a further run, with no atom moved and the spins started along c. All the others leave it out. In our tests on six compounds, our DFT code and VASP differed by 0.01 eV per atom on average in the coupling's effect on the formation energy.", "The hull is built from a list of measured and predicted phases of these elements, in the same method. Most of those were relaxed by a learned potential and then loosely by DFT, which in a few left the potential's cell as it was.", "The energies of the metals with a U, and of O₂, F₂ and Cl₂, each have a shift that is fitted to measured formation enthalpies.", "The formation energy is relative to hcp Tl, Fe's fitted energy, solid Br₂ and Cl₂'s fitted energy.", "Our list of phases has no other structure of this formula, so none was compared.", "In our tests on five chlorides and bromides, the gap in r²SCAN with a U was up to 1.5 eV too narrow.", "r²SCAN+U+rVV10 can choose the wrong magnetic order, or give one to a crystal that really has none."], "caution": "Some of these results are doubtful; see the notes after them.", "values": {"formation_energy_eV_per_atom": -0.674, "energy_above_hull_meV_per_atom": 107, "band_gap_eV": 0.4, "gap_is_direct": false, "least_direct_gap_eV": 1.14, "density_g_per_cm3": 3.83, "volume_Å3_per_atom": 34.11, "magnetic_order": "ferromagnetic", "kind_of_order_is_decided_in_this_method": true, "net_moment_μB_per_formula_unit": 9.0, "formation_energy_with_spin_orbit_eV_per_atom": -0.662, "band_gap_with_spin_orbit_eV": 0.39, "dimensions_of_bonding": 2, "is_polar": false, "nearest_neighbours_Å": {"Fe–Cl": 2.14, "Fe–Br": 2.38, "Tl–Br": 2.94}, "neighbours": {"Tl": "6 Br at 2.94 Å [TlBr₆ octahedron]", "Fe": "1 Cl at 2.14 Å and 3 Br at 2.38 Å [FeClBr₃ tetrahedron]", "Br": "1 Fe at 2.38 Å and 1 Tl at 2.94 Å (Fe–Br–Tl 122°)", "Cl": "1 Fe at 2.14 Å"}, "lowest_mixture_of_other_formulas": [{"formula": "FeBr3", "space_group": "R-3", "share_of_atoms": 0.364, "formation_energy_eV_per_atom": -0.658, "structure_is_from": "the Materials Project"}, {"formula": "TlBr3", "space_group": "C2/m", "share_of_atoms": 0.364, "formation_energy_eV_per_atom": -0.577, "structure_is_by_analogy": true}, {"formula": "FeCl2", "space_group": "C2/m", "share_of_atoms": 0.273, "formation_energy_eV_per_atom": -1.217, "structure_is_from": "the Materials Project"}], "energy_above_that_mixture_meV_per_atom": 107}, "structure": {"cell": {"a": 6.777, "c": 9.433}, "sites": [["Tl", "1a", 0, 0, 0], ["Fe", "2d", "1/3", "2/3", 0.2698], ["Br", "6g", -0.0064, 0.3477, 0.1832], ["Cl", "2d", "1/3", "2/3", 0.4968]], "relaxed_in": "r²SCAN+U+rVV10 (U = 2.5 eV on Fe)", "before_relaxation": {"source": "a calculated one from the Alexandria database", "space_group": "P-3", "cell": {"a": 7.029, "c": 9.836}, "sites": [["Tl", "1a", 0, 0, 0], ["Fe", "2d", "1/3", "2/3", 0.2612], ["Br", "6g", 0.0117, 0.351, 0.1807], ["Cl", "2d", "1/3", "2/3", 0.4788]]}}, "notes_on_the_results": {"notes": ["Through its 6 Br, Tl shares corners with 6 Fe. Through its 3 Br and 1 Cl, Fe shares corners with 3 Tl.", "The strongest bonds, judged by their lengths, form layers, and the shortest contact between those is Br–Cl at 3.72 Å.", "Occupations of the d shells' natural orbitals, out of 1 for each spin, with U = 2.5 eV on Fe: Fe, majority 1.00 × 4, 0.99 and minority 0.27, 0.26 × 2, 0.13 × 2.", "The electrons with a U may settle in several states, and this is the lowest that a search found in this cell.", "The band gap runs from the top of the valence bands at Γ in the minority spin to the bottom of the conduction bands at Γ in the other. The least direct gap within one spin lies at Γ."]}, "run_times": {"relaxation_and_ground_state": ["The learned potential PET-OMat, first guess at the structure, which DFT may not use (11 atoms): 11 s on 4 vCPUs (Intel Xeon).", "Our DFT code, r²SCAN+U+rVV10 single point, 7 runs (11 atoms, spin-polarised): from 7 s (18 k-points, light settings) to 22 s (48 k-points, light settings) on 4 vCPUs, summing to 1.9 min.", "Our DFT code, r²SCAN+U+rVV10 single point, 10 runs (spin-polarised): from 6 s (22 atoms, 36 k-points, light settings) to 47 s (44 atoms, 48 k-points, light settings) on 16 vCPUs, summing to 2.4 min.", "Our DFT code, r²SCAN+U+rVV10 search for the lowest filling of the orbitals, 2 runs (11 atoms, 9 k-points, spin-polarised, light settings): 21 s each on 4 vCPUs (Intel Xeon).", "Our DFT code, r²SCAN+U+rVV10 relaxation, 3 runs (spin-polarised): from 8 s (11 atoms, 48 k-points, 7 steps) to 18 s (11 atoms, 150 k-points, 2 steps) on 16 vCPUs, summing to 36 s.", "Our DFT code, r²SCAN+U+rVV10 single point (11 atoms, 48 k-points, light settings): 25 s on 4 vCPUs (Intel Xeon).", "Our DFT code, r²SCAN+U+rVV10 single point with band energies, 3 runs (11 atoms, spin-polarised): from 6 s (36 k-points, bands at 14 k-points) to 19 s (150 k-points, bands at 25 k-points) on 16 vCPUs, summing to 36 s.", "Our DFT code, r²SCAN+U+rVV10+SOC single point with band energies (11 atoms, 36 k-points, bands at 14 k-points): 8 s on 16 vCPUs (AMD EPYC).", "Together these used 73 vCPU-minutes."]}}